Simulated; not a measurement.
{"formula": "Y3SbSe2", "space_group": "Immm", "property": "plasma frequency and Fermi velocity", "method": {"name": "r²SCAN+rVV10", "program": "The DFT code and BoltzTraP2 26.3.1", "known_error": "In our tests on 28 metals, its plasma frequencies missed the measured ones by 13% in the median and were mostly too high, most of all in the magnets Fe and FeSn, at 1.7 and 2.6 times the measured."}, "notes": ["BoltzTraP2 interpolated the bands from 578 irreducible k-points. The sums over the Fermi surface are at 300 K, without spin–orbit coupling. The plasma frequency is Drude's, unscreened. All electrons are taken to have one mean free path λ, which isn't calculated. Correlations that make electrons heavier are left out."], "values": {"plasma_frequency_eV": 4.99, "rms_fermi_velocity_1e5_m_per_s": 7.66, "resistivity_times_mean_free_path_1e-16_ohm_m2": 15.7, "lowest_plasma_frequency_eV": 4.63, "highest_plasma_frequency_eV": 5.26, "resistivity_times_mean_free_path_along_best_axis_1e-16_ohm_m2": 14.8, "resistivity_times_mean_free_path_along_worst_axis_1e-16_ohm_m2": 17.8}, "structure": {"cell": {"a": 4.168, "b": 5.913, "c": 12.475}, "sites": [["Y", "2a", 0, 0, 0], ["Y", "4i", 0, 0, 0.3263], ["Sb", "2d", 0.5, 0, 0.5], ["Se", "4j", 0.5, 0, 0.165]], "relaxed_in": "r²SCAN+rVV10", "starting_structure": "a calculated one from the Alexandria database"}, "ground_state": {"method": "r²SCAN+rVV10", "program": "dft", "energy_above_hull_meV_per_atom": 7, "magnetic_order": "none"}, "notes_on_the_results": {"notes": ["The plasma frequency is 5.26 eV along b, 5.07 along a and 4.63 along c, with a root mean square of 4.99. On their own k-mesh, these sums have 0.42 states per eV and atom at the Fermi level.", "The resistivity times λ is 14.8 × 10⁻¹⁶ Ω m² along a, 14.9 along b and 17.8 along c, with a harmonic mean of 15.7."]}, "run_times": {"this_property": ["r²SCAN+rVV10 single point with band energies (6 atoms, 320 k-points, bands at 93 k-points): 22 s on 4 vCPUs (AMD EPYC).", "r²SCAN+rVV10 single point with band energies, 4 runs (6 atoms, 320 k-points): from 9 s (bands at 249 k-points) to 13 s (bands at 320 k-points) on 16 vCPUs (AMD EPYC), summing to 46 s.", "BoltzTraP2, band interpolation and Boltzmann transport, 3 runs (6 atoms, 4 bands): from 8 s (93 irreducible k-points) to 9 s (578 irreducible k-points) on 4 vCPUs (Intel Xeon), summing to 26 s.", "Together these used 15 vCPU-minutes."]}}